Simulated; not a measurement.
{"formula": "GaGeSe", "space_group": "R-3m", "property": "lattice thermal conductivity", "of": {"temperature_K": 600}, "method": {"name": "the phonons' Boltzmann equation with three-phonon, four-phonon and isotope scattering, and wave-like tunnelling between branches, on forces from r²SCAN+rVV10", "program": "The DFT code, phono3py 4.13 and FourPhonon 1.3, with our own scripts for the force constants", "known_error": "In our test of r²SCAN+rVV10 near 300 K on 14 crystals of layers or chains, and none of molecules, it was typically a factor of 1.4 from the measured value, and mostly too high."}, "notes": ["The crystal is taken as perfectly ordered, and any mixing of its elements on one kind of site, as in a solid solution, would usually lower the conductivity, and greatly if their masses differ widely.", "The conductivity is a mean over directions, for the perfect lattice as it is at 0 K, whether or not that survives to this temperature.", "The force constants were fitted to the forces in 124 randomly displaced supercells, with Born charges found by perturbation theory with r²SCAN.", "Across weak bonds the value is the least sure: in three layered crystals, other random supercells moved it by 11 to 24%, and the ratio of the best direction to the worst by up to 37%.", "The strongest bonds set the cubic forces' share, which says little of a loosely held atom.", "The carriers' medians are weighted by the heat that each mode carries, and that of the free path needn't be the product of the other two. These medians follow whichever modes still carry the heat, so more scattering can raise them.", "The carriers' speed along a direction is only its part that way, and the figures that name no direction are of the mean.", "Branches are counted from the lowest at each wavevector.", "The phonons' mesh has 2,025 wavevectors, and a listed mode's share of the heat is that of all its equivalent wavevectors together. The modes nearest Γ also stand for the longer waves that the mesh misses, so their shares, and those of the lowest frequencies, depend on the mesh.", "Tunnelling between branches is in the conductivity, and is left out of the shares of the heat and of the medians.", "The grains' walls are taken to scatter every phonon. The values by axis within one grain include tunnelling.", "Wavevectors q are in the reciprocal axes of the conventional cell."], "caution": "Some of these results are doubtful; see the notes after them.", "structure": {"cell": {"a": 3.865, "c": 33.489}, "sites": [["Ga", "6c", 0, 0, 0.2519], ["Ge", "6c", 0, 0, 0.1796], ["Se", "6c", 0, 0, 0.382]], "relaxed_in": "r²SCAN+rVV10", "starting_structure": "a calculated one, made by putting other elements into a structure from the Materials Project or the Crystallography Open Database and relaxing it with the learned potential PET-OMat"}, "values": {"conductivity_W_per_m_K": 6.5, "conductivity_by_axis_W_per_m_K": {"a": 9.2, "b": 9.2, "c": 1.1}, "isotopically_pure_conductivity_W_per_m_K": 6.6, "conductivity_in_100_nm_grains_W_per_m_K": 4.1, "conductivity_by_axis_within_one_100_nm_grain_W_per_m_K": {"a": 6.0, "b": 6.0, "c": 0.51}, "frequency_below_which_heat_is_carried_in_100_nm_grains_cm-1": {"50%": 66, "90%": 118}, "percent_of_heat_by_the_lowest_three_branches_in_100_nm_grains": 54, "lattice_thermal_diffusivity_mm2_per_s": 3.8, "isochoric_heat_capacity_MJ_per_m3_K": 1.69, "heat_carriers": {"median_free_path_nm": 43, "median_speed_km_per_s": 2.1, "median_lifetime_ps": 20, "percent_of_heat_capacity_that_carries_half_the_heat": 2.3}, "heat_carriers_along_the_best_direction": {"median_speed_km_per_s": 1.7, "median_lifetime_ps": 19, "percent_of_heat_capacity_that_carries_half_the_heat": 1.7}, "heat_carriers_along_the_worst_direction": {"median_speed_km_per_s": 1.3, "median_lifetime_ps": 90, "percent_of_heat_capacity_that_carries_half_the_heat": 0.07}, "frequency_below_which_heat_is_carried_cm-1": {"50%": 55, "90%": 106}, "percent_of_heat_by_frequency_cm-1": {"0 to 20": 13, "20 to 40": 25, "40 to 60": 22, "60 to 80": 16, "80 to 100": 13, "100 to 120": 6, "120 to 140": 2, "over 140": 4}, "percent_of_heat_by_branch": {"1": 21, "2": 25, "3": 20, "4": 8, "5": 8, "6": 6, "7 to 18": 13}, "modes_that_carry_the_most_heat": [{"branch": 3, "at": "q = (1/15, 0, 0)", "equivalent_wavevectors": 6, "frequency_cm-1": 30, "speed_km_per_s": 4.3, "lifetime_ps": 48, "percent_of_heat": 2.7}, {"branch": 2, "at": "q = (1/15, 0, 0)", "equivalent_wavevectors": 6, "frequency_cm-1": 18, "speed_km_per_s": 2.6, "lifetime_ps": 120, "percent_of_heat": 2.5}, {"branch": 3, "at": "q = (1/15, 0, 1/3)", "equivalent_wavevectors": 6, "frequency_cm-1": 30, "speed_km_per_s": 4.2, "lifetime_ps": 46, "percent_of_heat": 2.1}, {"branch": 2, "at": "q = (0, 1/15, 1/3)", "equivalent_wavevectors": 6, "frequency_cm-1": 19, "speed_km_per_s": 2.5, "lifetime_ps": 130, "percent_of_heat": 2.0}, {"branch": 1, "at": "q = (1/15, 0, 0)", "equivalent_wavevectors": 6, "frequency_cm-1": 13, "speed_km_per_s": 2.1, "lifetime_ps": 120, "percent_of_heat": 1.6}, {"branch": 3, "at": "q = (0, 1/15, 1/3)", "equivalent_wavevectors": 6, "frequency_cm-1": 31, "speed_km_per_s": 4.2, "lifetime_ps": 35, "percent_of_heat": 1.6}, {"branch": 2, "at": "q = (1/15, 0, 1/3)", "equivalent_wavevectors": 6, "frequency_cm-1": 19, "speed_km_per_s": 2.5, "lifetime_ps": 84, "percent_of_heat": 1.4}, {"branch": 1, "at": "q = (0, 1/15, 1/3)", "equivalent_wavevectors": 6, "frequency_cm-1": 15, "speed_km_per_s": 2.0, "lifetime_ps": 130, "percent_of_heat": 1.3}], "heat_capacity_weighted_anharmonic_linewidth_percent_of_frequency": 1.5, "cubic_forces_at_classical_thermal_displacements_percent_of_harmonic": 23, "four_phonon_percent_of_heat_carrying_phonons_scattering": 13, "tunnelling_percent_of_conductivity": 1}, "ground_state": {"method": "r²SCAN+rVV10", "program": "dft", "energy_above_hull_meV_per_atom": 8, "magnetic_order": "none"}, "notes_on_the_results": {"notes": ["The conductivity would be 17% higher without four-phonon scattering, and 6% lower in the relaxation-time approximation.", "Our own correction for the longest sound waves, which phono3py's mesh samples poorly, gives 8% of the conductivity.", "By the fitted force constants, the lowest optical mode at Γ is 49 cm⁻¹, moving the atoms mostly perpendicular to c, with 52% of its kinetic energy on Se and 47% on Ga; and the lowest mode of the waves that double the cell, at q = (0, 0, 3/2), is 16 cm⁻¹, moving the atoms mostly perpendicular to c, with 37% of its kinetic energy on Ge, 33% on Se and 30% on Ga. Under 40 cm⁻¹ the fit can be off by tens of cm⁻¹, and can hide a weak instability. A mode can be low because its atoms are heavy, so these shares needn't show which atom is held most loosely.", "A separate calculation of its harmonic spectrum, by frozen waves, found no imaginary mode at its own wavevectors.", "The remaining notes are on the crystal's structure and ground state.", "At its size, the gap in r²SCAN+rVV10 is typically 20 to 40% too narrow, by our tests, and can be under half the real one."]}, "run_times": {"this_property": ["Drawing of randomly displaced supercells: 1 s on 4 vCPUs (AMD EPYC).", "r²SCAN+rVV10 single point, 126 runs: from 7 s (18 atoms, 18 k-points) to 2.1 min (24 atoms, 18 k-points) on 4 vCPUs, summing to 60 min.", "r²SCAN+rVV10 single point, 2 runs (24 atoms): 16 s (15 k-points) and 17 s (18 k-points) on 16 vCPUs (Intel Xeon Platinum 8259CL).", "r²SCAN DFPT permittivity and Born charges with their ground state (6 atoms, 338 k-points, further k-points of its own for the field's response): 2.3 min on 4 vCPUs (Intel Xeon Platinum 8488C).", "phono3py and FourPhonon, phonon Boltzmann transport with three-phonon scattering and randomly sampled four-phonon processes, after a fit of force constants to given forces (6 atoms, 2,025 three-phonon q-points): 2.3 min on 16 vCPUs (AMD EPYC).", "Together these used 4.9 vCPU-hours."]}}